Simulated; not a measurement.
{"formula": "La2Rh4AuAs3", "space_group": "P-4m2", "property": "plasma frequency and Fermi velocity", "method": {"name": "r²SCAN", "program": "The DFT code and BoltzTraP2 26.3.1", "known_error": "In our tests on 28 metals, its plasma frequencies missed the measured ones by 13% in the median and were mostly too high, most of all in the magnets Fe and FeSn, at 1.7 and 2.6 times the measured."}, "notes": ["BoltzTraP2 interpolated the bands from 276 irreducible k-points. The sums over the Fermi surface are at 300 K, without spin–orbit coupling. The plasma frequency is Drude's, unscreened. All electrons are taken to have one mean free path λ, which isn't calculated. Correlations that make electrons heavier are left out."], "structure": {"cell": {"a": 4.228, "c": 10.58}, "sites": [["La", "2g", 0, 0.5, 0.2579], ["Rh", "1a", 0, 0, 0], ["Rh", "1b", 0.5, 0.5, 0], ["Rh", "2g", 0, 0.5, 0.6482], ["Au", "1c", 0.5, 0.5, 0.5], ["As", "1d", 0, 0, 0.5], ["As", "2g", 0, 0.5, 0.8714]], "relaxed_in": "r²SCAN", "starting_structure": "a calculated one from the Alexandria database"}, "values": {"plasma_frequency_eV": 3.25, "rms_fermi_velocity_1e5_m_per_s": 4.61, "resistivity_times_mean_free_path_1e-16_ohm_m2": 22.7, "lowest_plasma_frequency_eV": 2.74, "highest_plasma_frequency_eV": 3.48, "resistivity_times_mean_free_path_along_best_axis_1e-16_ohm_m2": 19.0, "resistivity_times_mean_free_path_along_worst_axis_1e-16_ohm_m2": 36.8}, "ground_state": {"method": "r²SCAN", "program": "dft", "energy_above_hull_meV_per_atom": 80, "magnetic_order": "none"}, "notes_on_the_results": {"notes": ["The plasma frequency is 3.48 eV in the ab plane and 2.74 along c, with a root mean square of 3.25. On their own k-mesh, these sums have 0.36 states per eV and atom at the Fermi level.", "The resistivity times λ is 19.0 × 10⁻¹⁶ Ω m² in the ab plane and 36.8 along c, with a harmonic mean of 22.7."]}, "run_times": {"this_property": ["r²SCAN single point with band energies (10 atoms, 256 k-points, bands at 50 k-points): 25 s on 4 vCPUs (AMD EPYC).", "r²SCAN single point with band energies, 4 runs (10 atoms, 256 k-points): from 12 s (bands at 126 k-points) to 30 s (bands at 320 k-points) on 16 vCPUs (AMD EPYC), summing to 95 s.", "BoltzTraP2, band interpolation and Boltzmann transport, 3 runs (10 atoms, 7 bands): from 3 s (50 irreducible k-points) to 3 s (276 irreducible k-points) on 4 vCPUs (Intel Xeon), summing to 9 s.", "Together these used 28 vCPU-minutes."]}}